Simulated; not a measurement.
{"formula": "Ra2PoF2", "space_group": "I4/mmm", "property": "relaxed structure and formation energy", "method": {"name": "r²SCAN+rVV10", "program": "our DFT code", "known_error": "On compounds with a large volume per atom in our tests, it missed measured formation enthalpies by 0.06 eV per atom and volumes by 1.7% on average."}, "notes": ["A learned potential took the relaxation's first steps, and DFT finished it. No distortion of lower symmetry was looked for, except any that an order of spins or orbitals brings, so the crystal may be unstable against one.", "The values with spin–orbit coupling rest on a further run, with no atom moved. All the others leave it out. In our tests on six compounds, our DFT code and VASP differed by 0.01 eV per atom on average in the coupling's effect on the formation energy.", "The hull is built from a list of measured and predicted phases of these elements, in the same method. Most of those were relaxed by a learned potential and then loosely by DFT, which in a few left the potential's cell as it was.", "Without spin–orbit coupling, which lowers free atoms of Tl, Pb, Bi and Po, the cohesive energy is too high.", "The density takes Po's mass number as 209.", "The formation energy is relative to bcc Ra, simple cubic Po and F₂ molecules.", "Our list of phases has no other structure of this formula, so none was compared.", "Nearly all the compounds of Po and Ra from which the hull is built are copies of like elements' compounds, so a missing competing phase is likelier than usual.", "Polonium and radium have no stable isotopes, so this crystal is radioactive.", "Without spin–orbit coupling, the gap in r²SCAN+rVV10 of a compound of Pb, Bi or Po can be far wider than the real one, as it is in PbTe and Bi₂Te₃.", "With spin–orbit coupling a gap in r²SCAN+rVV10 is usually too narrow, so it needn't be nearer the real one than the gap without."], "values": {"formation_energy_eV_per_atom": -3.202, "energy_above_hull_meV_per_atom": 0, "cohesive_energy_eV_per_atom": 4.71, "band_gap_eV": 2.37, "gap_is_direct": true, "least_direct_gap_eV": 2.37, "density_g_per_cm3": 7.85, "volume_Å3_per_atom": 29.58, "magnetic_order": "none", "formation_energy_with_spin_orbit_eV_per_atom": -3.161, "band_gap_with_spin_orbit_eV": 1.68, "least_direct_gap_with_spin_orbit_eV": 1.68, "dimensions_of_bonding": 3, "is_polar": false, "nearest_neighbours_Å": {"Ra–F": 2.73, "Ra–Po": 3.83}, "neighbours": {"Ra": "4 F at 2.73 Å and 4 Po at 3.83 Å", "Po": "8 Ra at 3.83 Å", "F": "4 Ra at 2.73 Å"}, "lowest_mixture_of_other_formulas": [{"formula": "RaF2", "space_group": "Fm-3m", "share_of_atoms": 0.6, "formation_energy_eV_per_atom": -4.109}, {"formula": "RaPo", "space_group": "Fm-3m", "share_of_atoms": 0.4, "formation_energy_eV_per_atom": -1.755, "structure_is_by_analogy": true}], "energy_above_that_mixture_meV_per_atom": -34}, "structure": {"cell": {"a": 4.546, "c": 14.313}, "sites": [["Ra", "4e", 0, 0, 0.3552], ["Po", "2a", 0, 0, 0], ["F", "4d", 0, 0.5, 0.25]], "relaxed_in": "r²SCAN+rVV10", "before_relaxation": {"source": "a guess, made by putting other elements into another crystal's structure, with its cell estimated from like compounds, by learned potentials and a fit to DFT's volumes", "space_group": "I4/mmm", "cell": {"a": 4.549, "c": 14.647}, "sites": [["Ra", "4e", 0, 0, 0.3597], ["Po", "2a", 0, 0, 0], ["F", "4d", 0, 0.5, 0.25]]}}, "notes_on_the_results": {"notes": ["Through its 4 F, Ra shares edges with 4 Ra, and corners with 4 Ra (Ra–F–Ra 113°). That count leaves out Po.", "The relaxed crystal is itself among the listed phases, one built by analogy with a form of Ba₂TeF₂.", "No moments survive from a start with parallel spins.", "The band gap is direct, at Γ."]}, "run_times": {"relaxation_and_ground_state": ["The learned potential PET-MAD, first guess at the structure, which DFT may not use (5 atoms): 14 s on 4 vCPUs (AMD EPYC).", "Our DFT code, r²SCAN+rVV10 single point, 3 runs (5 atoms): from 13 s (36 k-points) to 47 s (75 k-points, spin-polarised) on 4 vCPUs (Intel Xeon), summing to 79 s.", "Our DFT code, r²SCAN+rVV10 relaxation (5 atoms, 75 k-points, 10 steps): 1.9 min on 4 vCPUs (Intel Xeon).", "Our DFT code, r²SCAN+rVV10 single point with band energies, 4 runs (5 atoms, 75 k-points): from 18 s (bands at 4 k-points) to 24 s (bands at 54 k-points) on 4 vCPUs (Intel Xeon), summing to 87 s.", "Our DFT code, r²SCAN+rVV10+SOC single point with band energies (5 atoms, 36 k-points, bands at 7 k-points): 72 s on 4 vCPUs (Intel Xeon).", "Our DFT code, r²SCAN+rVV10+SOC single point with band energies (5 atoms, 36 k-points, with a search for the band edges over many further k-points): 56 s on 16 vCPUs (Intel Xeon).", "Together these used 40 vCPU-minutes."]}}